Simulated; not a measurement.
{"formula": "Mg2AgAu3", "space_group": "C2/m", "property": "electric field gradients and quadrupole couplings", "method": {"name": "r²SCAN", "program": "dft", "known_error": "These runs use's own PAW data, which differ from the ground state's."}, "notes": ["The gradients are for atoms at rest. Vzz is the tensor's principal value of largest size. A coupling is the size of eQVzz/h, for the isotope's tabulated quadrupole moment Q (Stone, IAEA, INDC(NDS)-0833, 2021). A site's number counts its element's sites in the structure's order.", "Spin–orbit coupling is left out, which can move the gradients at and beside Au. In our tests it moved some heavy elements' by next to nothing, and Bi's in Bi₂Se₃ by over half."], "caution": "Some of these results are doubtful; see the notes after them.", "values": {"sites": {"Mg1": {"Vzz_1e21_V_per_m2": 0.48, "asymmetry": 0.77, "isotope": "25Mg", "quadrupole_coupling_size_MHz": 2.3, "highest_NQR_line_MHz": 0.632}, "Mg2": {"Vzz_1e21_V_per_m2": 0.82, "asymmetry": 0.07, "isotope": "25Mg", "quadrupole_coupling_size_MHz": 3.95, "highest_NQR_line_MHz": 1.18}, "Ag": {"Vzz_1e21_V_per_m2": -5.58, "asymmetry": 0.31}, "Au1": {"Vzz_1e21_V_per_m2": 5.52, "asymmetry": 0.99, "isotope": "197Au", "quadrupole_coupling_size_MHz": 73.0, "highest_NQR_line_MHz": 42.0}, "Au2": {"Vzz_1e21_V_per_m2": 8.77, "asymmetry": 0.61, "Vzz_axis": "along b", "isotope": "197Au", "quadrupole_coupling_size_MHz": 116, "highest_NQR_line_MHz": 61.6}, "Au3": {"Vzz_1e21_V_per_m2": -9.88, "asymmetry": 0.38, "Vzz_axis": "at 68° to its shortest bond (to Mg)", "isotope": "197Au", "quadrupole_coupling_size_MHz": 131, "highest_NQR_line_MHz": 66.9}}}, "structure": {"cell": {"a": 14.926, "b": 4.066, "c": 8.43, "beta": 124.29}, "sites": [["Mg", "4i", 0.0819, 0, 0.4252], ["Mg", "4i", 0.2529, 0, 0.8623], ["Ag", "4i", 0.4181, 0, 0.2987], ["Au", "4i", 0.0993, 0, 0.9588], ["Au", "4i", 0.2609, 0, 0.3835], ["Au", "4i", 0.4208, 0, 0.8012]], "relaxed_in": "r²SCAN", "starting_structure": "a calculated one from the Alexandria database"}, "ground_state": {"method": "r²SCAN", "program": "dft", "energy_above_hull_meV_per_atom": 74, "magnetic_order": "none"}, "notes_on_the_results": {"notes": ["At Au1, a coarser mesh of k-points changes the gradient by 8%.", "By Löwdin's projections in the DFT code, Au1's d orbitals hold 9.81 electrons, and dxy + dx²−y² − (dxz + dyz)/2 − dz² is 0.00, with z along the axis of Vzz; Au2's d orbitals hold 9.80 electrons, and dxy + dx²−y² − (dxz + dyz)/2 − dz² is 0.00, with z along the axis of Vzz; Au3's d orbitals hold 9.81 electrons, and dxy + dx²−y² − (dxz + dyz)/2 − dz² is +0.01, with z along the axis of Vzz. These counts move charge from anions to cations, so they compare only between sites with like neighbours, and to about 0.03 electron. A positive imbalance makes Vzz more positive, but uneven p orbitals, which aren't counted, often outweigh it.", "The gradient at Au1, Au2 and Au3 is less sure than the known error says. Those of linear gold(I) were 11 to 38% too small, and those of square-planar gold(III) up to 1.9 mm/s off, most of all where the measured one is near zero.", "At Mg1, Mg2 and Ag, a coarser mesh of k-points may change the gradient by up to a quarter, or by 0.04 × 10²¹ V/m² where it is small.", "Where the asymmetry is near 1, Vzz's sign and axis say little.", "The remaining notes are on the crystal's structure and ground state.", "Another structure of this formula, one from Alexandria in space group P4/mmm, lies 64 meV per atom below the crystal."]}, "run_times": {"this_property": ["r²SCAN single point with electric field gradients (12 atoms, 1,080 k-points): 35 s on 16 vCPUs (Intel Xeon).", "r²SCAN single point with electric field gradients on a coarser k-mesh as a check (12 atoms, 384 k-points): 80 s on 4 vCPUs (Intel Xeon).", "r²SCAN single point (12 atoms, 384 k-points): 19 s on 16 vCPUs (Intel Xeon).", "Together these used 20 vCPU-minutes."]}}